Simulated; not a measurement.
{"formula": "TaCoRuIn", "space_group": "F-43m", "property": "magnetic ground state among collinear orders", "method": {"name": "r²SCAN", "program": "dft", "known_error": "On metals of V to Ni other than oxides and halides in our tests, it told rightly whether a magnet has a net moment or is an antiferromagnet in 82 of 96, made strong magnets' net moments 14% too large on average, and gave moments to 13 of 22 that have no magnetic order. Its competing phases and elements may have used any of our builds. Put on one zero, their energies agreed within 0.13 meV per atom in nine of ten, but about one magnetic run in fifty ended in another state."}, "notes": ["The moments are spins alone, and a site's is that within a sphere whose radius is about 0.4 of its atom's shortest bond.", "The values with spin–orbit coupling rest on a further run, with no atom moved and the spins started along c. All the others leave it out.", "r²SCAN puts the magnetic metals Cr, Fe and Co too low in energy beside many of their compounds, so one that has been made can seem unstable, most of all where that element is among its competing phases.", "Plain r²SCAN's moments in the antiferromagnetic metals that we tested were about right where the measured ones are large, but 1 to 2 μB too high where those are about 2 μB or less. Plain r²SCAN also gives moments, small or large, to many metals that have no magnetic order."], "caution": "Some of these results are doubtful; see the notes after them.", "values": {"magnetic_order": "antiferromagnetic", "kind_of_order_is_decided_in_this_method": true, "net_moment_μB_per_formula_unit": 0.0, "site_moments_μB": {"Co": [1.49, -1.49], "Ru": [0.21, -0.21]}, "with_spin_orbit": {"sizes_of_spin_moments_μB": {"Co": 1.49, "Ru": 0.21}}, "without_it_on_the_same_k_points": {"sizes_of_spin_moments_μB": {"Co": 1.49, "Ru": 0.21}}, "list_of_orders": [{"order": "the ground state's order (spins opposed in 2/3 of the Co–Co pairs at 4.42 Å and none at 6.26 Å)", "energy_meV_per_magnetic_atom": -62}, {"order": "spins opposed in 2/3 of the Co–Co pairs at 4.42 Å and 1/3 at 6.26 Å", "energy_meV_per_magnetic_atom": -1.1}, {"order": "parallel spins", "energy_meV_per_magnetic_atom": 0}, {"order": "spins opposed in half of the Co–Co pairs at 4.42 Å and all at 6.26 Å", "energy_meV_per_magnetic_atom": 168}]}, "structure": {"cell": {"a": 6.257}, "sites": [["Ta", "4a", 0, 0, 0], ["Co", "4c", 0.25, 0.25, 0.25], ["Ru", "4d", 0.75, 0.75, 0.75], ["In", "4b", 0.5, 0.5, 0.5]], "relaxed_in": "r²SCAN", "starting_structure": "a calculated one from the Open Quantum Materials Database"}, "ground_state": {"method": "r²SCAN", "program": "dft", "energy_above_hull_meV_per_atom": 58}, "notes_on_the_results": {"notes": ["By their coarse meshes of k-points, the list's energies can be several meV off.", "Spins are opposed in 2/3 of the Co–Co pairs at 4.42 Å and in none at 6.26 Å. The spins form alternating (100) layers, 3.1 Å apart.", "This is the lowest state found from five collinear starts. The list's distances and energies, per Co, are from rougher runs with fewer k-points, on the structure relaxed from parallel spins. With the full k-points, and relaxed only where that promised a gain, this state lies 61 meV per Co below parallel spins. Relaxing this order promised next to no gain, so its structure is the one to which the parallel start relaxed. The list leaves out the state without moments, which lies at +352."]}}